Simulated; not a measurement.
{"formula": "LaFe2C2", "space_group": "I4/mmm", "property": "magnetic moments under pressure", "method": {"name": "r²SCAN, from cells of slightly less and more volume with the shape and atoms relaxed, at 0 K", "program": "dft", "known_error": "In our tests of r²SCAN on three strongly magnetic metals, the net moment's fall with pressure was within 12% of the measured one in two of them, but three times too small in YFe₂, and in 29 crystals whose d ln m/d ln V was 1 or more, another meta-GGA found no magnetic order in half, and typically differed by a factor of two in the rest."}, "notes": ["The remaining notes are on the crystal's structure and ground state.", "r²SCAN puts the magnetic metals Cr, Fe and Co too low in energy beside many of their compounds, so one that has been made can seem unstable, most of all where that element is among its competing phases."], "caution": "Some of these results are doubtful; see the notes after them.", "values": {"log_moment_slope_with_log_volume": 2.77, "hydrostatic_bulk_modulus_GPa": 166}, "structure": {"cell": {"a": 3.429, "c": 10.492}, "sites": [["La", "2a", 0, 0, 0], ["Fe", "4d", 0, 0.5, 0.25], ["C", "4e", 0, 0, 0.3342]], "relaxed_in": "r²SCAN", "starting_structure": "a calculated one from the Alexandria database"}, "ground_state": {"method": "r²SCAN", "program": "dft", "energy_above_hull_meV_per_atom": 123, "magnetic_order": "antiferromagnetic"}, "notes_on_the_results": {"notes": ["With 2% less and more volume (steps of 0.02 in ln V), and the shape and atoms relaxed, in the same magnetic order, the pressure changes by +3.48 and −3.17 GPa, which is a bulk modulus of 166 GPa. Each 1% of volume changes a by 0.28% and c by 0.44%.", "The integral of the spin density's size, which is 0.31 μB per atom, changes by −5.60% when squeezed and by +5.47% when stretched, so d ln m/d ln V is 2.77.", "Its elastic constants didn't settle whether the structure is mechanically stable, and these results are for it with its symmetry kept.", "The remaining notes are on the crystal's structure and ground state.", "DFT often gives a metal weak moments that the real one lacks, so this one's may not be real.", "In its magnetic order, a distortion strains the crystal by up to 0.6%, which is averaged out in the structure that is given."]}, "run_times": {"this_property": ["r²SCAN relaxation in a fixed cell, 8 runs (10 atoms, 720 k-points, spin-polarised): from 22 s (2 steps) to 34 s (4 steps) on 16 vCPUs (AMD EPYC), summing to 3.5 min."]}}